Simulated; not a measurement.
{"material": "YRh on CdTe(001)", "family": "metallic compounds on III–V and II–VI semiconductors", "design": {"semiconductor": "CdTe", "face": "(001)", "contact": "YRh"}, "name": "YRh on CdTe(001)", "semiconductor": "CdTe", "semiconductor_face": "(001)", "contact": "YRh", "contact_structure": "relaxed from COD 2310893", "contact_space_group": "Pm-3m", "spin": "none, so any magnetic order is left out", "terminating_element": null, "segregated_element": null, "method": "Periodic cells of alternating semiconductor and contact, each with two interfaces and its own orientation of the contact, which takes the strain. The learned potential PET-MAD chose each cell's endings and arrangement. Our DFT code then relaxed all but the semiconductor's middle in r²SCAN (PAW, 480 eV). A barrier joins r²SCAN's Fermi level to the bulk's HSE06 band edges through the electrostatic potential in that middle, with spin–orbit coupling in the valence edge. It and the interface energy are means of the cell's two interfaces. The interface energy is against the bulk semiconductor and the strained contact, whose strain energy is the learned potential's, at the chemical potentials given, which are in the middle of any range that is left free, and against the pure element for any added atoms. That with no reservoir has each cell at the potentials that favour it least, of those that the two crystals allow. A relaxation has settled once its forces are under 0.12 eV/Å and the next step promises under 0.03 eV, or once they are under 0.35 eV/Å and two steps have gained under 0.03 eV.", "check_against_measurements": {"summary": "This method failed its comparison with measurements on such contacts. Against 47 published barriers of cleanly laid contacts on III–V crystals, nearly all pure metals and two on an antimony-covered face, it was 0.30 eV off (root mean square), and 0.19 eV too low on average. The difference between two contacts on one crystal was 0.22 eV off, which is worse than the 0.17 eV of predicting none, though the difference between two semiconductors under one metal did beat that. These compounds, the ordered alloys and interface energies are unchecked. So these values are this method's, and aren't known to be a real contact's.", "properties": {}}, "notes": ["every interface is clean and at 0 K; the search lets the outer 3 to 4 Å of each crystal mix, which for a reactive metal can take up most or all of the contact, as that may be only 11 Å thick", "the search is short and can miss the lowest arrangement, and the barriers have no image lowering or band bending", "the k-mesh is shifted to leave out the zone's centre, so states at a band's very edge aren't sampled; a negative barrier means that the Fermi level lies in the band, and its size is rough", "VASP supplied the band edges' small steps from the k-mesh to the true extrema, and the spin–orbit shift", "the comparison with measurements above has no II–VI crystal; in a separate one, electron barriers on ZnS, ZnTe and CdTe were nearly 0.4 eV too low"], "caution": "Some of these results are doubtful; see the notes after them.", "electron_barrier_eV": -0.03, "hole_barrier_eV": 1.28, "hse06_band_gap_eV": 1.24, "interface_energy_J_per_m2": -0.31, "interface_energy_with_no_reservoir_J_per_m2": 0.64, "values_are": "means over the cells", "cells_without_a_result": 0, "barrier_standard_error_eV": 0.22, "barrier_standard_error_is": "from these cells' scatter", "chemical_potentials_against_the_elements_eV": {"Cd": -0.57, "Te": -0.57, "Y": -0.89, "Rh": -0.89}, "cells": [{"contact_face": "(100)", "contact_strains_percent": [1.2, 1.2], "area_angstrom2": 107.6, "formula": "Cd34Rh36Te41Y46", "electron_barrier_eV": 0.29, "hole_barrier_eV": 0.95, "interface_energy_J_per_m2": -0.33, "rough_electron_barriers_at_the_semiconductors_upper_and_lower_faces_from_the_field_in_its_middle_eV": [0.21, 0.37], "k_mesh": [4, 4, 1], "largest_force_eV_per_angstrom": 0.043, "relaxation_settled": true, "thickest_mixed_layer_angstrom": 1.1, "contact_atoms": 82, "contact_atoms_over_3.6_angstrom_from_the_semiconductors": 63, "structure_from_the_learned_potential": {"lattice_angstrom": [[4.639, 9.278, 0.0], [-9.278, 4.639, 0.0], [-0.153, -0.813, 41.236]], "species": ["Rh", "Rh", "Rh", "Rh", "Rh", "Rh", "Rh", "Rh", "Rh", "Y", "Y", "Y", "Y", "Y", "Y", "Y", "Y", "Y", "Te", "Te", "Te", "Te", "Te", "Te", "Cd", "Cd", "Cd", "Cd", "Te", "Te", "Te", "Te", "Te", "Cd", "Cd", "Cd", "Cd", "Cd", "Te", "Te", "Te", "Te", "Te", "Cd", "Cd", "Cd", "Cd", "Cd", "Te", "Te", "Te", "Te", "Te", "Cd", "Cd", "Cd", "Cd", "Cd", "Te", "Te", "Te", "Te", "Te", "Cd", "Cd", "Cd", "Cd", "Cd", "Te", "Te", "Te", "Te", "Te", "Cd", "Cd", "Cd", "Cd", "Cd", "Te", "Te", "Te", "Te", "Te", "Cd", "Cd", "Cd", "Y", "Cd", "Te", "Te", "Cd", "Te", "Te", "Te", "Y", "Y", "Y", "Y", "Y", "Y", "Y", "Y", "Y", "Rh", "Rh", "Rh", "Rh", "Rh", "Rh", "Rh", "Rh", "Rh", "Y", "Y", "Y", "Y", "Y", "Y", "Y", "Y", "Y", "Rh", "Rh", "Rh", "Rh", "Rh", "Rh", "Rh", "Rh", "Rh", "Y", "Y", "Y", "Y", "Y", "Y", "Y", "Y", "Y", "Rh", "Rh", "Rh", "Rh", "Rh", "Rh", "Rh", "Rh", "Rh", "Y", "Y", "Y", "Y", "Y", "Y", "Y", "Y", "Y"], "cartesian_positions_angstrom": [[-4.54, 3.911, -15.694], [-1.334, 10.166, -15.665], [1.646, 8.569, -15.661], [-6.114, 8.574, -15.638], [-7.518, 5.495, -15.653], [-2.958, 7.068, -15.616], [0.215, 5.53, -15.59], [-1.383, 2.392, -15.599], [-4.48, 11.685, -15.58], [-2.194, 4.754, -14.139], [-3.761, 9.365, -14.094], [4.058, 9.347, -14.076], [1.017, 10.878, -13.966], [-5.3, 6.242, -13.943], [-0.694, 7.932, -13.918], [2.423, 6.37, -13.854], [0.913, 3.168, -13.878], [-2.114, 12.361, -13.871], [-0.126, 5.52, -12.124], [-5.845, 8.68, -12.012], [-4.194, 3.985, -12.018], [-7.806, 5.307, -11.938], [2.141, 8.904, -11.687], [-1.957, 9.853, -11.627], [-4.204, 9.286, -9.747], [-4.441, 4.609, -9.314], [-0.264, 0.139, -9.636], [0.065, 9.183, -9.58], [-4.681, 11.616, -8.233], [-4.57, 7.036, -8.061], [0.0, 6.714, -8.363], [-0.045, 2.596, -8.38], [0.046, 11.486, -7.971], [2.164, 6.958, -6.582], [-2.088, 2.311, -6.51], [-2.094, 6.963, -6.535], [-2.411, 11.603, -6.506], [-7.16, 6.959, -6.594], [2.32, 9.278, -4.92], [-2.32, 4.639, -4.92], [-2.32, 9.278, -4.92], [-6.959, 4.639, -4.92], [-6.959, 9.278, -4.92], [-4.639, 9.278, -3.28], [0.0, 0.0, -3.28], [0.0, 4.639, -3.28], [0.0, 9.278, -3.28], [-4.639, 4.639, -3.28], [-4.639, 11.598, -1.64], [0.0, 2.32, -1.64], [0.0, 6.959, -1.64], [0.0, 11.598, -1.64], [-4.639, 6.959, -1.64], [-2.32, 6.959, 0.0], [-2.32, 11.598, 0.0], [-6.959, 6.959, 0.0], [2.32, 6.959, 0.0], [-2.32, 2.32, 0.0], [-2.32, 9.278, 1.64], [-6.959, 4.639, 1.64], [-6.959, 9.278, 1.64], [2.32, 9.278, 1.64], [-2.32, 4.639, 1.64], [0.0, 4.639, 3.28], [0.0, 9.278, 3.28], [-4.639, 4.639, 3.28], [-4.639, 9.278, 3.28], [0.0, 0.0, 3.28], [0.0, 6.959, 4.92], [0.0, 11.598, 4.92], [-4.639, 6.959, 4.92], [-4.639, 11.598, 4.92], [0.0, 2.32, 4.92], [-6.972, 6.978, 6.486], [2.316, 7.157, 6.487], [-2.289, 2.24, 6.579], [-2.282, 6.928, 6.582], [-2.297, 11.5, 6.555], [1.998, 9.288, 8.229], [2.005, 4.723, 8.037], [-7.032, 4.649, 8.132], [-2.106, 4.617, 8.312], [-2.226, 9.218, 8.344], [-4.825, 9.337, 9.294], [4.436, 8.95, 9.483], [-4.681, 5.014, 9.575], [0.147, 4.449, 10.465], [-1.753, 8.975, 11.265], [0.937, 7.266, 11.268], [-4.471, 11.365, 11.423], [-2.85, 6.166, 11.424], [-1.037, 1.734, 11.496], [-6.358, 7.73, 11.572], [-4.828, 2.984, 11.689], [0.77, 9.927, 13.615], [2.323, 5.622, 13.625], [-3.954, 8.548, 13.675], [-2.331, 3.791, 13.665], [-5.439, 5.39, 13.686], [3.936, 8.658, 13.72], [-0.896, 6.92, 13.723], [-2.356, 11.555, 13.738], [0.859, 2.435, 13.846], [-3.194, 6.188, 15.299], [-7.71, 4.66, 15.317], [0.012, 4.691, 15.309], [-1.532, 9.31, 15.331], [-4.626, 3.065, 15.365], [1.589, 7.796, 15.368], [-4.669, 10.851, 15.395], [-1.609, 1.572, 15.402], [-6.143, 7.794, 15.436], [0.781, 2.369, 17.141], [-5.41, 5.435, 17.09], [-2.328, 3.895, 17.067], [3.877, 8.55, 17.106], [-2.31, 11.619, 17.106], [0.769, 10.076, 17.08], [2.321, 5.463, 17.08], [-3.865, 8.536, 17.085], [-0.78, 6.99, 17.077], [-0.005, 4.682, 18.763], [-6.185, 7.772, 18.806], [-3.095, 6.216, 18.772], [-1.545, 1.589, 18.804], [-7.726, 4.676, 18.78], [-4.64, 3.121, 18.804], [1.541, 7.766, 18.79], [-4.638, 10.862, 18.803], [-1.549, 9.305, 18.788], [0.777, 2.363, 20.502], [-5.411, 5.45, 20.478], [-2.317, 3.906, 20.456], [3.869, 8.544, 20.478], [-2.316, 11.634, 20.492], [0.775, 10.088, 20.474], [2.319, 5.452, 20.485], [-3.867, 8.543, 20.469], [-0.772, 6.996, 20.477], [-0.002, 4.683, 22.157], [-6.19, 7.777, 22.165], [-3.094, 6.226, 22.179], [-1.538, 1.591, 22.185], [-7.732, 4.68, 22.157], [-4.633, 3.133, 22.16], [1.549, 7.765, 22.165], [-4.644, 10.861, 22.19], [-1.547, 9.312, 22.166], [0.781, 2.376, 23.901], [-5.424, 5.453, 23.867], [-2.31, 3.914, 23.816], [3.881, 8.546, 23.842], [-2.312, 11.635, 23.89], [0.784, 10.09, 23.854], [2.31, 5.452, 23.906], [-3.874, 8.547, 23.834], [-0.768, 6.998, 23.88]]}, "structure_relaxed_in_r2scan": {"lattice_angstrom": [[4.639, 9.278, 0.0], [-9.278, 4.639, 0.0], [-0.145, -0.825, 41.334]], "species": ["Rh", "Rh", "Rh", "Rh", "Rh", "Rh", "Rh", "Rh", "Rh", "Y", "Y", "Y", "Y", "Y", "Y", "Y", "Y", "Y", "Te", "Te", "Te", "Te", "Te", "Te", "Cd", "Cd", "Cd", "Cd", "Te", "Te", "Te", "Te", "Te", "Cd", "Cd", "Cd", "Cd", "Cd", "Te", "Te", "Te", "Te", "Te", "Cd", "Cd", "Cd", "Cd", "Cd", "Te", "Te", "Te", "Te", "Te", "Cd", "Cd", "Cd", "Cd", "Cd", "Te", "Te", "Te", "Te", "Te", "Cd", "Cd", "Cd", "Cd", "Cd", "Te", "Te", "Te", "Te", "Te", "Cd", "Cd", "Cd", "Cd", "Cd", "Te", "Te", "Te", "Te", "Te", "Cd", "Cd", "Cd", "Y", "Cd", "Te", "Te", "Cd", "Te", "Te", "Te", "Y", "Y", "Y", "Y", "Y", "Y", "Y", "Y", "Y", "Rh", "Rh", "Rh", "Rh", "Rh", "Rh", "Rh", "Rh", "Rh", "Y", "Y", "Y", "Y", "Y", "Y", "Y", "Y", "Y", "Rh", "Rh", "Rh", "Rh", "Rh", "Rh", "Rh", "Rh", "Rh", "Y", "Y", "Y", "Y", "Y", "Y", "Y", "Y", "Y", "Rh", "Rh", "Rh", "Rh", "Rh", "Rh", "Rh", "Rh", "Rh", "Y", "Y", "Y", "Y", "Y", "Y", "Y", "Y", "Y"], "cartesian_positions_angstrom": [[-4.541, 3.913, -15.706], [-1.346, 10.16, -15.668], [1.651, 8.573, -15.668], [-6.125, 8.572, -15.676], [-7.521, 5.503, -15.686], [-2.97, 7.067, -15.65], [0.213, 5.52, -15.675], [-1.376, 2.382, -15.625], [-4.492, 11.681, -15.613], [-2.172, 4.75, -14.179], [-3.811, 9.369, -14.108], [4.095, 9.332, -14.079], [1.05, 10.848, -13.949], [-5.3, 6.24, -13.947], [-0.741, 7.913, -13.912], [2.368, 6.366, -13.864], [0.911, 3.175, -13.859], [-2.094, 12.346, -13.863], [-0.174, 5.511, -12.068], [-5.858, 8.692, -11.995], [-4.162, 3.986, -12.036], [-7.786, 5.305, -11.927], [2.191, 8.889, -11.668], [-1.979, 9.86, -11.646], [-4.223, 9.303, -9.761], [-4.444, 4.62, -9.342], [-0.259, 0.14, -9.653], [0.066, 9.168, -9.631], [-4.67, 11.624, -8.221], [-4.58, 7.039, -8.062], [0.002, 6.726, -8.344], [-0.047, 2.59, -8.368], [0.048, 11.482, -8.005], [2.176, 6.962, -6.587], [-2.106, 2.311, -6.522], [-2.113, 6.964, -6.542], [-2.393, 11.602, -6.52], [-7.156, 6.957, -6.6], [2.32, 9.278, -4.92], [-2.32, 4.639, -4.92], [-2.32, 9.278, -4.92], [-6.959, 4.639, -4.92], [-6.959, 9.278, -4.92], [-4.639, 9.278, -3.28], [0.0, 0.0, -3.28], [0.0, 4.639, -3.28], [0.0, 9.278, -3.28], [-4.639, 4.639, -3.28], [-4.639, 11.598, -1.64], [0.0, 2.32, -1.64], [0.0, 6.959, -1.64], [0.0, 11.598, -1.64], [-4.639, 6.959, -1.64], [-2.32, 6.959, 0.0], [-2.32, 11.598, 0.0], [-6.959, 6.959, 0.0], [2.32, 6.959, 0.0], [-2.32, 2.32, 0.0], [-2.32, 9.278, 1.64], [-6.959, 4.639, 1.64], [-6.959, 9.278, 1.64], [2.32, 9.278, 1.64], [-2.32, 4.639, 1.64], [0.0, 4.639, 3.28], [0.0, 9.278, 3.28], [-4.639, 4.639, 3.28], [-4.639, 9.278, 3.28], [0.0, 0.0, 3.28], [0.0, 6.959, 4.92], [0.0, 11.598, 4.92], [-4.639, 6.959, 4.92], [-4.639, 11.598, 4.92], [0.0, 2.32, 4.92], [-6.974, 6.972, 6.504], [2.315, 7.181, 6.486], [-2.286, 2.293, 6.615], [-2.289, 6.891, 6.615], [-2.3, 11.531, 6.562], [1.982, 9.313, 8.209], [2.005, 4.745, 8.004], [-7.057, 4.649, 8.138], [-2.147, 4.644, 8.375], [-2.238, 9.229, 8.309], [-4.834, 9.358, 9.262], [4.412, 8.981, 9.478], [-4.851, 5.221, 9.78], [0.155, 4.578, 10.488], [-1.797, 8.883, 11.228], [1.021, 7.426, 11.351], [-4.446, 11.371, 11.407], [-2.754, 6.001, 11.354], [-0.923, 1.794, 11.461], [-6.416, 7.852, 11.576], [-4.836, 2.782, 11.581], [0.741, 9.845, 13.61], [2.344, 5.688, 13.634], [-3.982, 8.518, 13.64], [-2.303, 3.676, 13.616], [-5.377, 5.321, 13.514], [3.971, 8.713, 13.652], [-0.944, 6.849, 13.67], [-2.336, 11.521, 13.718], [0.936, 2.47, 13.848], [-3.198, 6.164, 15.27], [-7.678, 4.652, 15.269], [0.022, 4.676, 15.323], [-1.534, 9.275, 15.316], [-4.623, 3.073, 15.346], [1.613, 7.8, 15.394], [-4.647, 10.824, 15.384], [-1.584, 1.54, 15.399], [-6.111, 7.781, 15.431], [0.785, 2.354, 17.173], [-5.407, 5.418, 17.045], [-2.326, 3.882, 17.058], [3.892, 8.536, 17.1], [-2.306, 11.608, 17.119], [0.772, 10.066, 17.093], [2.332, 5.453, 17.099], [-3.858, 8.521, 17.09], [-0.774, 6.975, 17.076], [-0.003, 4.673, 18.771], [-6.181, 7.759, 18.807], [-3.094, 6.203, 18.77], [-1.536, 1.576, 18.808], [-7.715, 4.66, 18.785], [-4.642, 3.11, 18.798], [1.541, 7.757, 18.795], [-4.626, 10.856, 18.811], [-1.542, 9.296, 18.786], [0.778, 2.352, 20.544], [-5.411, 5.439, 20.487], [-2.317, 3.893, 20.462], [3.869, 8.531, 20.498], [-2.315, 11.621, 20.529], [0.777, 10.075, 20.508], [2.32, 5.445, 20.514], [-3.865, 8.534, 20.49], [-0.771, 6.987, 20.498], [-0.008, 4.673, 22.192], [-6.185, 7.768, 22.211], [-3.096, 6.218, 22.21], [-1.54, 1.575, 22.226], [-7.731, 4.663, 22.204], [-4.633, 3.122, 22.205], [1.554, 7.76, 22.217], [-4.638, 10.852, 22.233], [-1.546, 9.303, 22.213], [0.777, 2.358, 23.96], [-5.422, 5.442, 23.913], [-2.317, 3.899, 23.833], [3.876, 8.529, 23.886], [-2.314, 11.621, 23.956], [0.785, 10.078, 23.922], [2.311, 5.444, 23.949], [-3.875, 8.54, 23.872], [-0.773, 6.991, 23.931]]}}, {"contact_face": "(110)", "contact_strains_percent": [1.9, -4.0], "area_angstrom2": 64.6, "formula": "Cd21Rh18Te26Y23", "electron_barrier_eV": 0.07, "hole_barrier_eV": 1.17, "interface_energy_J_per_m2": -0.29, "rough_electron_barriers_at_the_semiconductors_upper_and_lower_faces_from_the_field_in_its_middle_eV": [-0.15, 0.29], "k_mesh": [4, 4, 1], "largest_force_eV_per_angstrom": 0.081, "relaxation_settled": true, "thickest_mixed_layer_angstrom": 2.7, "contact_atoms": 41, "contact_atoms_over_3.6_angstrom_from_the_semiconductors": 20, "structure_from_the_learned_potential": {"lattice_angstrom": [[4.639, 4.639, 0.0], [-9.278, 4.639, 0.0], [-1.945, 0.183, 39.021]], "species": ["Y", "Rh", "Y", "Rh", "Rh", "Y", "Y", "Rh", "Cd", "Y", "Rh", "Rh", "Y", "Y", "Te", "Te", "Te", "Y", "Te", "Cd", "Cd", "Te", "Te", "Te", "Cd", "Cd", "Cd", "Te", "Te", "Te", "Cd", "Cd", "Cd", "Te", "Te", "Te", "Cd", "Cd", "Cd", "Te", "Te", "Te", "Cd", "Cd", "Cd", "Te", "Te", "Te", "Cd", "Cd", "Cd", "Te", "Te", "Te", "Cd", "Cd", "Cd", "Y", "Te", "Te", "Y", "Y", "Te", "Te", "Y", "Y", "Rh", "Y", "Rh", "Rh", "Y", "Rh", "Y", "Rh", "Y", "Rh", "Y", "Rh", "Y", "Rh", "Y", "Rh", "Y", "Rh", "Y", "Rh", "Y", "Rh"], "cartesian_positions_angstrom": [[0.685, 1.059, -16.374], [-2.152, 1.662, -16.423], [-0.423, 6.781, -16.435], [-3.391, 7.358, -16.366], [0.078, 3.87, -16.377], [-2.788, 4.497, -16.378], [2.959, 3.408, -16.261], [-5.669, 5.158, -16.272], [1.174, 5.274, -14.189], [-6.753, 3.822, -14.074], [-1.773, 5.799, -14.054], [-3.961, 3.386, -14.042], [-0.982, 2.994, -13.666], [-4.545, 6.159, -13.645], [4.246, 4.61, -13.553], [-2.78, 4.539, -11.676], [1.159, 3.896, -11.658], [-0.263, 6.534, -11.543], [-6.655, 4.648, -11.174], [-8.804, 4.831, -9.375], [-4.535, 4.727, -9.247], [0.055, 6.746, -8.333], [-0.062, 2.644, -8.314], [-4.649, 7.124, -7.952], [-2.24, 2.277, -6.591], [-2.156, 6.95, -6.534], [2.075, 2.332, -6.52], [-2.32, 4.639, -4.92], [-6.959, 4.639, -4.92], [2.32, 4.639, -4.92], [0.0, 0.0, -3.28], [0.0, 4.639, -3.28], [-4.639, 4.639, -3.28], [0.0, 2.32, -1.64], [0.0, 6.959, -1.64], [-4.639, 6.959, -1.64], [-2.32, 6.959, 0.0], [2.32, 2.32, 0.0], [-2.32, 2.32, 0.0], [-6.959, 4.639, 1.64], [2.32, 4.639, 1.64], [-2.32, 4.639, 1.64], [0.0, 4.639, 3.28], [-4.639, 4.639, 3.28], [0.0, 0.0, 3.28], [0.0, 6.959, 4.92], [-4.639, 6.959, 4.92], [0.0, 2.32, 4.92], [2.341, 2.236, 6.566], [-2.342, 2.41, 6.438], [-2.312, 6.964, 6.584], [-6.862, 4.613, 8.274], [-2.26, 4.527, 8.263], [2.274, 4.825, 8.231], [0.157, 3.487, 9.55], [0.15, 0.696, 9.826], [-4.864, 4.683, 10.408], [-2.703, 2.44, 10.528], [-5.375, 7.607, 11.218], [-0.483, 5.396, 11.864], [1.248, 3.019, 12.835], [-3.34, 6.127, 12.824], [-6.674, 4.451, 13.026], [-1.499, 1.459, 13.234], [-4.24, 8.821, 15.175], [-0.607, 5.241, 15.216], [2.19, 4.542, 15.325], [-3.105, 3.087, 15.301], [-0.022, 2.425, 15.407], [-5.832, 3.43, 15.456], [-6.364, 6.337, 15.502], [-3.498, 5.904, 15.478], [-4.728, 4.696, 17.861], [0.468, 6.444, 17.665], [1.07, 3.54, 17.813], [-7.692, 5.283, 17.738], [-2.41, 7.04, 17.774], [-1.82, 4.119, 17.687], [-1.287, 1.241, 17.758], [-5.303, 7.641, 17.776], [-6.497, 6.466, 20.258], [-5.914, 3.561, 20.191], [-0.658, 5.272, 20.194], [-0.101, 2.391, 20.277], [-4.166, 8.778, 20.224], [-3.572, 5.858, 20.193], [-2.987, 2.954, 20.177], [2.215, 4.71, 20.311]]}, "structure_relaxed_in_r2scan": {"lattice_angstrom": [[4.639, 4.639, 0.0], [-9.278, 4.639, 0.0], [-1.988, 0.217, 38.996]], "species": ["Y", "Rh", "Y", "Rh", "Rh", "Y", "Y", "Rh", "Cd", "Y", "Rh", "Rh", "Y", "Y", "Te", "Te", "Te", "Y", "Te", "Cd", "Cd", "Te", "Te", "Te", "Cd", "Cd", "Cd", "Te", "Te", "Te", "Cd", "Cd", "Cd", "Te", "Te", "Te", "Cd", "Cd", "Cd", "Te", "Te", "Te", "Cd", "Cd", "Cd", "Te", "Te", "Te", "Cd", "Cd", "Cd", "Te", "Te", "Te", "Cd", "Cd", "Cd", "Y", "Te", "Te", "Y", "Y", "Te", "Te", "Y", "Y", "Rh", "Y", "Rh", "Rh", "Y", "Rh", "Y", "Rh", "Y", "Rh", "Y", "Rh", "Y", "Rh", "Y", "Rh", "Y", "Rh", "Y", "Rh", "Y", "Rh"], "cartesian_positions_angstrom": [[0.687, 1.056, -16.362], [-2.135, 1.643, -16.406], [-0.41, 6.761, -16.443], [-3.377, 7.363, -16.368], [0.101, 3.858, -16.353], [-2.785, 4.492, -16.397], [2.983, 3.424, -16.241], [-5.659, 5.153, -16.265], [1.159, 5.31, -14.196], [-6.773, 3.823, -14.108], [-1.815, 5.762, -14.056], [-3.96, 3.426, -14.036], [-0.959, 2.971, -13.703], [-4.557, 6.192, -13.664], [4.274, 4.625, -13.464], [-2.782, 4.503, -11.703], [1.139, 3.916, -11.644], [-0.278, 6.554, -11.607], [-6.67, 4.625, -11.172], [-8.852, 4.826, -9.441], [-4.564, 4.722, -9.293], [0.058, 6.753, -8.309], [-0.066, 2.63, -8.308], [-4.65, 7.119, -7.966], [-2.25, 2.283, -6.601], [-2.167, 6.956, -6.556], [2.085, 2.327, -6.545], [-2.32, 4.639, -4.92], [-6.959, 4.639, -4.92], [2.32, 4.639, -4.92], [0.0, 0.0, -3.28], [0.0, 4.639, -3.28], [-4.639, 4.639, -3.28], [0.0, 2.32, -1.64], [0.0, 6.959, -1.64], [-4.639, 6.959, -1.64], [-2.32, 6.959, 0.0], [2.32, 2.32, 0.0], [-2.32, 2.32, 0.0], [-6.959, 4.639, 1.64], [2.32, 4.639, 1.64], [-2.32, 4.639, 1.64], [0.0, 4.639, 3.28], [-4.639, 4.639, 3.28], [0.0, 0.0, 3.28], [0.0, 6.959, 4.92], [-4.639, 6.959, 4.92], [0.0, 2.32, 4.92], [2.341, 2.246, 6.598], [-2.348, 2.403, 6.456], [-2.318, 6.978, 6.608], [-6.84, 4.614, 8.295], [-2.273, 4.543, 8.213], [2.28, 4.795, 8.193], [0.148, 3.476, 9.502], [0.132, 0.672, 9.826], [-4.793, 4.655, 10.412], [-2.661, 2.421, 10.583], [-5.41, 7.553, 11.164], [-0.48, 5.369, 11.814], [1.281, 3.086, 12.898], [-3.331, 6.168, 12.834], [-6.639, 4.381, 13.079], [-1.476, 1.45, 13.234], [-4.205, 8.802, 15.234], [-0.617, 5.277, 15.25], [2.211, 4.552, 15.298], [-3.06, 3.084, 15.323], [-0.019, 2.433, 15.382], [-5.766, 3.401, 15.47], [-6.352, 6.329, 15.521], [-3.493, 5.882, 15.483], [-4.727, 4.704, 17.87], [0.472, 6.454, 17.699], [1.067, 3.548, 17.834], [-7.686, 5.285, 17.75], [-2.42, 7.048, 17.785], [-1.81, 4.125, 17.695], [-1.275, 1.252, 17.767], [-5.316, 7.65, 17.785], [-6.52, 6.488, 20.252], [-5.929, 3.57, 20.191], [-0.678, 5.293, 20.197], [-0.115, 2.413, 20.28], [-4.177, 8.792, 20.231], [-3.594, 5.89, 20.192], [-3.001, 2.98, 20.174], [2.195, 4.735, 20.272]]}}, {"contact_face": "(100)", "contact_strains_percent": [-4.0, -4.0], "area_angstrom2": 43.0, "formula": "Cd14Rh16Te17Y20", "electron_barrier_eV": -0.46, "hole_barrier_eV": 1.7, "interface_energy_J_per_m2": -0.3, "rough_electron_barriers_at_the_semiconductors_upper_and_lower_faces_from_the_field_in_its_middle_eV": [-0.65, -0.27], "k_mesh": [4, 4, 1], "largest_force_eV_per_angstrom": 0.043, "relaxation_settled": true, "thickest_mixed_layer_angstrom": 4.3, "contact_atoms": 36, "contact_atoms_over_3.6_angstrom_from_the_semiconductors": 23, "structure_from_the_learned_potential": {"lattice_angstrom": [[4.639, 4.639, 0.0], [-4.639, 4.639, 0.0], [-2.327, -2.272, 42.271]], "species": ["Rh", "Rh", "Rh", "Rh", "Cd", "Y", "Y", "Y", "Te", "Te", "Te", "Y", "Cd", "Te", "Te", "Cd", "Cd", "Te", "Te", "Cd", "Cd", "Te", "Te", "Cd", "Cd", "Te", "Te", "Cd", "Cd", "Te", "Te", "Cd", "Cd", "Te", "Te", "Cd", "Cd", "Te", "Te", "Y", "Y", "Y", "Y", "Rh", "Rh", "Rh", "Rh", "Y", "Y", "Y", "Y", "Rh", "Rh", "Rh", "Rh", "Y", "Y", "Y", "Y", "Rh", "Rh", "Rh", "Rh", "Y", "Y", "Y", "Y"], "cartesian_positions_angstrom": [[0.003, 2.201, -15.971], [-2.398, 4.597, -15.958], [2.404, 4.595, -15.956], [0.002, 6.982, -15.936], [0.002, 4.61, -14.572], [4.637, 4.681, -14.227], [2.151, 6.873, -14.124], [-2.151, 6.868, -14.117], [-0.002, 2.616, -12.582], [-2.688, 4.46, -11.617], [2.693, 4.446, -11.611], [0.004, 4.59, -10.348], [0.005, 0.088, -9.579], [0.008, 6.846, -8.26], [0.009, 2.491, -8.162], [-2.35, 2.317, -6.522], [2.372, 2.316, -6.522], [-2.32, 4.639, -4.92], [2.32, 4.639, -4.92], [4.639, 4.639, -3.28], [0.0, 4.639, -3.28], [0.0, 2.32, -1.64], [0.0, 6.959, -1.64], [2.32, 6.959, 0.0], [2.32, 2.32, 0.0], [-2.32, 4.639, 1.64], [2.32, 4.639, 1.64], [4.639, 4.639, 3.28], [0.0, 4.639, 3.28], [0.0, 2.32, 4.92], [0.0, 6.959, 4.92], [2.322, 6.956, 6.504], [2.322, 2.317, 6.504], [2.319, 4.638, 8.199], [-2.32, 4.638, 8.199], [-4.637, 4.636, 9.759], [0.002, 4.636, 9.759], [-0.006, 2.318, 11.563], [-0.006, 6.957, 11.563], [-2.326, 2.323, 13.884], [-2.322, 6.961, 13.884], [-0.004, 4.641, 13.918], [-0.006, 0.005, 13.918], [2.316, 4.644, 15.537], [-2.323, 4.644, 15.538], [-0.004, 2.324, 15.646], [-0.003, 6.963, 15.645], [-2.322, 2.328, 17.43], [-0.002, 0.009, 17.44], [-0.002, 4.648, 17.439], [2.318, 2.328, 17.429], [-2.322, 4.651, 19.183], [0.0, 2.329, 19.189], [-0.004, 6.968, 19.189], [2.318, 4.646, 19.181], [-2.321, 2.333, 20.972], [0.001, 0.012, 20.98], [-0.004, 4.652, 20.98], [2.318, 2.332, 20.972], [-2.322, 4.631, 22.753], [-0.024, 2.331, 22.745], [0.018, 6.97, 22.745], [2.317, 4.676, 22.722], [-2.322, 2.319, 24.543], [0.003, 0.012, 24.544], [-0.009, 4.652, 24.544], [2.316, 2.356, 24.478]]}, "structure_relaxed_in_r2scan": {"lattice_angstrom": [[4.639, 4.639, 0.0], [-4.639, 4.639, 0.0], [-2.32, -2.235, 42.27]], "species": ["Rh", "Rh", "Rh", "Rh", "Cd", "Y", "Y", "Y", "Te", "Te", "Te", "Y", "Cd", "Te", "Te", "Cd", "Cd", "Te", "Te", "Cd", "Cd", "Te", "Te", "Cd", "Cd", "Te", "Te", "Cd", "Cd", "Te", "Te", "Cd", "Cd", "Te", "Te", "Cd", "Cd", "Te", "Te", "Y", "Y", "Y", "Y", "Rh", "Rh", "Rh", "Rh", "Y", "Y", "Y", "Y", "Rh", "Rh", "Rh", "Rh", "Y", "Y", "Y", "Y", "Rh", "Rh", "Rh", "Rh", "Y", "Y", "Y", "Y"], "cartesian_positions_angstrom": [[-0.0, 2.14, -15.996], [-2.418, 4.561, -15.955], [2.417, 4.561, -15.955], [-0.001, 6.953, -15.934], [0.0, 4.532, -14.646], [4.638, 4.664, -14.24], [2.193, 6.854, -14.194], [-2.194, 6.852, -14.193], [-0.001, 2.615, -12.551], [-2.689, 4.423, -11.596], [2.692, 4.421, -11.594], [0.001, 4.62, -10.383], [0.002, 0.113, -9.608], [0.003, 6.886, -8.225], [0.003, 2.505, -8.163], [-2.349, 2.318, -6.559], [2.354, 2.318, -6.559], [-2.32, 4.639, -4.92], [2.32, 4.639, -4.92], [4.639, 4.639, -3.28], [0.0, 4.639, -3.28], [0.0, 2.32, -1.64], [0.0, 6.959, -1.64], [2.32, 6.959, 0.0], [2.32, 2.32, 0.0], [-2.32, 4.639, 1.64], [2.32, 4.639, 1.64], [4.639, 4.639, 3.28], [0.0, 4.639, 3.28], [0.0, 2.32, 4.92], [0.0, 6.959, 4.92], [2.32, 6.961, 6.549], [2.32, 2.318, 6.55], [2.32, 4.64, 8.192], [-2.32, 4.639, 8.197], [-4.642, 4.646, 9.815], [0.004, 4.646, 9.814], [0.01, 2.325, 11.578], [-0.012, 6.964, 11.578], [-2.321, 2.328, 13.909], [-2.32, 6.97, 13.919], [0.003, 4.65, 13.933], [-0.006, 0.011, 13.933], [2.319, 4.65, 15.527], [-2.321, 4.649, 15.522], [-0.002, 2.331, 15.59], [0.0, 6.97, 15.59], [-2.321, 2.329, 17.455], [-0.001, 0.012, 17.462], [-0.001, 4.65, 17.462], [2.318, 2.332, 17.459], [-2.321, 4.652, 19.176], [-0.0, 2.331, 19.176], [-0.002, 6.97, 19.176], [2.318, 4.648, 19.175], [-2.321, 2.331, 20.976], [-0.0, 0.012, 20.982], [-0.002, 4.651, 20.982], [2.318, 2.332, 20.971], [-2.321, 4.634, 22.743], [-0.018, 2.331, 22.738], [0.016, 6.97, 22.738], [2.318, 4.673, 22.73], [-2.321, 2.321, 24.52], [0.005, 0.012, 24.507], [-0.008, 4.651, 24.507], [2.318, 2.347, 24.437]]}}], "notes_on_the_results": {"notes": ["in cells 1, 2 and 3 the two interfaces together are rich in the semiconductor's anions, as the search could choose among a face's endings and add atoms; a real contact with fewer to draw on could have another barrier", "at electron barriers under 0.12 eV the Fermi level is inside r²SCAN's own conduction band, whose electrons may hold the barrier up", "in 2 of its 3 cells the two crystals have mixed, so the interface isn't abrupt: the barrier there is that of the mixed layer found, and not of the contact's own crystal and face, and the interface energy includes the heat of that reaction, as far as this thin cell and short search let it go", "the search could add or remove atoms at the chemical potentials given, as if from a reservoir, and the interface energy includes what that gained; had the two crystals been their only source, with pure elements left over, the same cells would give 0.64 J/m², or less if those elements reacted in turn", "the calculated gap is 0.2 to 0.4 eV narrower than the measured one"]}, "run_times": ["structure search with the learned potential PET-MAD, 3 runs (67 to 157 atoms): 260 to 972 s each on 16 vCPUs (AMD EPYC, Intel Xeon).", "r²SCAN relaxation in our DFT code (157 atoms): 263 s on 60 vCPUs (Intel Xeon).", "r²SCAN single point in our DFT code (157 atoms): 1,376 s on 60 vCPUs (AMD EPYC).", "r²SCAN relaxation in our DFT code, 2 runs (67 to 88 atoms): 86 to 88 s each on 16 vCPUs (AMD EPYC).", "r²SCAN single point in our DFT code, 2 runs (67 to 88 atoms): 135 to 207 s each on 16 vCPUs (Intel Xeon)."]}